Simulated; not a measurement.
{"formula": "Na4Be3O5", "space_group": "C2/c", "property": "band gap", "method": {"name": "HSE06, without phonons or spin–orbit coupling, but for the values that name the coupling", "program": "dft", "known_error": "In our tests on four oxides of alkali or alkaline-earth metals to which it gave over 4 eV, HSE06 was 1.0 to 1.7 eV narrower than the measured band gap."}, "notes": ["HSE06's band edges were sought on its k-mesh, at points where the ground state's bands lie at or near their edges, and where its own levels pointed to a narrower gap. So a place that symmetry doesn't fix is usually taken from those bands, and is only rough.", "Coordinates of k are in the reciprocal axes of the conventional cell.", "In hindsight, the tests on four oxides probably overstate HSE06's error by about a fifth, since for Li₂O and CaO they set its indirect gap against a measured one that is probably direct. With its direct gaps for those two, HSE06 is about 0.8 to 1.35 eV too narrow."], "values": {"band_gap_eV": 5.0, "gap_type": "indirect", "valence_top_at": "near k = (0.65, 0, −0.67)", "conduction_bottom_at": "Γ", "least_direct_gap_eV": 5.13, "least_direct_gap_at": "Γ", "band_gap_with_spin_orbit_eV": 5.0}, "structure": {"cell": {"a": 9.023, "b": 7.056, "c": 9.478, "beta": 117.48}, "sites": [["Na", "8f", 0.1712, 0.1229, 0.0963], ["Na", "8f", 0.1767, 0.4216, 0.5745], ["Be", "4e", 0, 0.2337, 0.25], ["Be", "4e", 0, 0.5186, 0.25], ["Be", "4e", 0, 0.8085, 0.25], ["O", "4e", 0, 0.0219, 0.25], ["O", "8f", 0.0525, 0.3273, 0.894], ["O", "8f", 0.1516, 0.3618, 0.2862]], "relaxed_in": "r²SCAN", "starting_structure": "a calculated one from the Open Quantum Materials Database"}, "ground_state": {"method": "r²SCAN", "program": "dft", "energy_above_hull_meV_per_atom": 18, "band_gap_eV": 4.03, "magnetic_order": "none"}, "notes_on_the_results": {"notes": ["Spin–orbit coupling doesn't change the gap in r²SCAN on this structure, and so is taken not to change HSE06's."]}, "run_times": {"this_property": ["HSE06 single point with band energies (24 atoms, 24 k-points, bands at 4 k-points): 21 s on 16 vCPUs (Intel Xeon).", "r²SCAN+SOC single point with band energies (24 atoms, 45 k-points, with a search for the band edges over many further k-points): 15 s on 16 vCPUs (Intel Xeon).", "Together these used 9.6 vCPU-minutes.", "Of these, the runs added for a study of the band edges with spin–orbit coupling (methods run: r²SCAN+SOC) used 4.0 vCPU-minutes.", "A calculation may also rest on runs that weren't added for it."]}}